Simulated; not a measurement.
{"material": "monolayer InSe on Sb(01-12)", "family": "contacts to monolayer semiconductors", "design": {"channel": "InSe", "contact": "Sb", "face": "(01-12)"}, "system": "monolayer InSe on Sb(01-12)", "channel": "InSe", "contact": "Sb", "contact_structure": "arsenic type", "contact_face": "(01-12)", "method": "One unstrained sheet on a slab of the contact, relaxed in r²SCAN+rVV10 by our DFT code, with 0.1 eV of Gaussian smearing, from a structure that the learned potential PET-MAD had chosen and relaxed. The free sheet's HSE06 band edges, with spin–orbit shifts from r²SCAN in VASP, are placed by the electrostatic potential at the sheet's innermost atoms. The values are the cells' weighted mean.", "check_against_measurements": {"summary": "Against published spectra of 18 monolayers on clean conductors (such as those of Bruix et al.), hole barriers were 0.20 eV off (root mean square, and 0.64 at worst), and the change from one channel to another 0.13 eV off, while three monolayer transistors' electron barriers (Xing et al. and Liu et al.) were 0.16 to 0.63 eV under the calculated ones. The change from one contact to another is much less sure: in those spectra it was 0.23 eV off, no better than predicting no change (0.20), and in devices, mostly of thicker flakes that were calculated as one sheet, it was 0.34 eV off against 0.42, a gain that rests on one laboratory's series, with only 5 of 14 large calculated changes measured at half their size or more. One more measured contact gave no result, as its relaxation didn't settle. A later comparison, with one spectrum each of MoSSe, WSSe, PtTe₂, phosphorene, arsenene and PbI₂ (such as that of Sakano et al.), was worse: their hole barriers were 0.38 eV off (0.73 for phosphorene), and a change of channel 0.41 eV, against 0.73 for predicting none. Beyond those, only the dichalcogenides of Mo and W, PtSe₂, InSe and GaSe were compared. The other properties, the metallic compounds and most of the other contacts weren't.", "properties": {"electron barrier": {"bar": "missed, with an error of 0.23 eV in a change of contact in spectra, against 0.20 for predicting no change, though it met the bar in devices and, over all the spectra, for a change of channel", "least_change_taken_as_resolved": "0.45 eV"}, "hole barrier": {"bar": "missed, with an error of 0.23 eV in a change of contact in spectra, against 0.20 for predicting no change, though it met the bar in devices and, over all the spectra, for a change of channel", "least_change_taken_as_resolved": "0.45 eV"}}, "failed": {"a barrier's change between two contacts, against spectra": "an error in a change of 0.23 eV, against a bar of 0.40 and 0.20 for predicting no change, though it beat that against devices"}}, "limits": "This is an ideal, clean and static contact to an undoped sheet, unlike a metal that is evaporated straight onto one. The free sheet's edges are moved rigidly, which leaves out the contact's screening of the gap and the mixing of their states. Barriers read from transistors can be far lower. Only pure Fe, Co and Ni have spin, and no charge density wave is looked for, though a contact's free top layer can relax into one. The sheet can shift one thin slab's work function by up to about 0.3 eV.", "definitions": "The electron barrier is the sheet's conduction edge less the Fermi level, and the hole barrier the Fermi level less its valence edge. The spacing is between the two facing planes of atoms. The work of separation parts the two without letting either relax.", "free_sheet": {"structure": "GaSe type", "lattice_A": [4.007, 4.007], "ionisation_energy_eV": 6.473, "electron_affinity_eV": 4.061}, "values": {"electron_barrier_eV": 0.298, "hole_barrier_eV": 2.114, "work_function_of_slab_underside_eV": 4.241, "vacuum_level_change_on_adding_sheet_eV": 0.14, "rigid_work_of_separation_J_per_m2": 0.283, "spacing_between_outer_planes_A": 3.411}, "cells": [{"contact_thickness": "8 planes", "contact_strains": [0.0264, 0.005], "area_A2": 222.49, "weight": 0.5, "values": {"electron_barrier_eV": 0.252, "hole_barrier_eV": 2.16, "work_function_of_slab_underside_eV": 4.138, "vacuum_level_change_on_adding_sheet_eV": 0.204, "rigid_work_of_separation_J_per_m2": 0.284, "spacing_between_outer_planes_A": 3.364}, "largest_force_eV_per_A": 0.025, "structure_from_learned_potential": {"cell_A": [[-4.007, 13.881, 0.0], [-16.029, 0.0, 0.0], [0.0, 0.0, 31.932]], "symbols": ["In", "In", "Se", "Se", "In", "In", "Se", "Se", "In", "In", "Se", "Se", "In", "In", "Se", "Se", "In", "In", "Se", "Se", "In", "In", "Se", "Se", "In", "In", "Se", "Se", "In", "In", "Se", "Se", "In", "In", "Se", "Se", "In", "In", "Se", "Se", "In", "In", "Se", "Se", "In", "In", "Se", "Se", "In", "In", "Se", "Se", "In", "In", "Se", "Se", "In", "In", "Se", "Se", "In", "In", "Se", "Se", "Sb", "Sb", "Sb", "Sb", "Sb", "Sb", "Sb", "Sb", "Sb", "Sb", "Sb", "Sb", "Sb", "Sb", "Sb", "Sb", "Sb", "Sb", "Sb", "Sb", "Sb", "Sb", "Sb", "Sb", "Sb", "Sb", "Sb", "Sb", "Sb", "Sb", "Sb", "Sb", "Sb", "Sb", "Sb", "Sb", "Sb", "Sb", "Sb", "Sb", "Sb", "Sb", "Sb", "Sb", "Sb", "Sb", "Sb", "Sb", "Sb", "Sb", "Sb", "Sb", "Sb", "Sb", "Sb", "Sb", "Sb", "Sb", "Sb", "Sb", "Sb", "Sb", "Sb", "Sb", "Sb", "Sb", "Sb", "Sb", "Sb", "Sb", "Sb", "Sb", "Sb", "Sb", "Sb", "Sb", "Sb", "Sb", "Sb", "Sb", "Sb", "Sb", "Sb", "Sb", "Sb", "Sb", "Sb", "Sb"], "positions_A": [[-17.778, 10.127, 23.632], [-17.779, 10.116, 20.828], [-17.78, 12.437, 24.921], [-17.784, 12.432, 19.533], [-19.78, 13.598, 23.637], [-19.78, 13.593, 20.836], [-19.781, 15.912, 24.917], [-19.775, 15.899, 19.527], [-21.781, 17.069, 23.628], [-21.772, 17.07, 20.826], [-21.785, 19.382, 24.912], [-21.774, 19.374, 19.513], [-23.782, 20.542, 23.623], [-23.768, 20.546, 20.818], [-23.788, 22.851, 24.913], [-23.78, 22.853, 19.506], [-13.774, 10.124, 23.652], [-13.784, 10.102, 20.855], [-13.768, 12.445, 24.919], [-13.765, 12.422, 19.57], [-15.778, 13.598, 23.641], [-15.786, 13.582, 20.842], [-15.778, 15.912, 24.924], [-15.767, 15.897, 19.547], [-17.778, 17.07, 23.635], [-17.781, 17.056, 20.832], [-17.786, 19.379, 24.927], [-17.774, 19.368, 19.53], [-19.781, 20.539, 23.632], [-19.781, 20.525, 20.826], [-19.789, 22.848, 24.925], [-19.783, 22.841, 19.528], [-9.763, 10.136, 23.643], [-9.761, 10.136, 20.845], [-9.759, 12.45, 24.922], [-9.761, 12.444, 19.531], [-11.764, 13.606, 23.64], [-11.754, 13.604, 20.84], [-11.764, 15.915, 24.931], [-11.769, 15.914, 19.53], [-13.77, 17.069, 23.649], [-13.764, 17.056, 20.848], [-13.768, 19.382, 24.932], [-13.775, 19.374, 19.554], [-15.777, 20.535, 23.654], [-15.781, 20.516, 20.856], [-15.77, 22.854, 24.927], [-15.774, 22.835, 19.57], [-5.749, 10.132, 23.626], [-5.736, 10.134, 20.82], [-5.756, 12.441, 24.916], [-5.751, 12.448, 19.518], [-7.756, 13.6, 23.63], [-7.754, 13.594, 20.826], [-7.755, 15.913, 24.913], [-7.763, 15.918, 19.54], [-9.764, 17.069, 23.64], [-9.771, 17.062, 20.84], [-9.756, 19.387, 24.913], [-9.771, 19.387, 19.56], [-11.769, 20.543, 23.646], [-11.777, 20.54, 20.851], [-11.76, 22.862, 24.916], [-11.766, 22.856, 19.554], [-7.753, 11.491, 16.146], [-5.21, 7.704, 16.143], [-2.661, 3.918, 16.14], [-0.103, 0.135, 16.142], [-13.953, 12.771, 16.13], [-11.4, 8.987, 16.128], [-8.842, 5.197, 16.133], [-6.29, 1.399, 16.141], [-17.585, 10.239, 16.142], [-15.043, 6.459, 16.139], [-12.501, 2.676, 16.134], [-9.588, 2.35, 16.151], [-11.04, 12.432, 16.146], [-8.482, 8.641, 16.144], [-5.926, 4.853, 16.142], [-15.767, 3.611, 16.15], [-17.218, 13.706, 16.147], [-14.666, 9.918, 16.148], [-12.126, 6.135, 16.151], [-3.376, 1.071, 16.145], [-4.836, 11.172, 16.148], [-2.289, 7.394, 16.15], [-4.666, 10.893, 13.296], [-2.116, 7.107, 13.296], [-15.594, 3.321, 13.296], [-17.051, 13.416, 13.296], [-10.858, 12.155, 13.296], [-8.308, 8.369, 13.296], [-5.758, 4.583, 13.296], [-3.208, 0.797, 13.296], [-14.501, 9.631, 13.296], [-11.951, 5.845, 13.296], [-9.401, 2.059, 13.296], [-6.483, 1.692, 13.282], [-7.94, 11.788, 13.282], [-5.39, 8.002, 13.282], [-2.84, 4.216, 13.282], [-12.676, 2.954, 13.282], [-14.133, 13.05, 13.282], [-11.583, 9.264, 13.282], [-9.033, 5.478, 13.282], [-0.29, 0.43, 13.282], [-17.776, 10.526, 13.282], [-15.226, 6.74, 13.282], [-17.71, 10.428, 9.845], [-15.16, 6.642, 9.845], [-12.61, 2.856, 9.845], [-14.067, 12.952, 9.845], [-7.874, 11.69, 9.845], [-5.324, 7.904, 9.845], [-2.774, 4.118, 9.845], [-0.224, 0.333, 9.845], [-11.517, 9.166, 9.845], [-8.967, 5.38, 9.845], [-6.417, 1.595, 9.845], [-3.498, 1.228, 9.844], [-4.956, 11.323, 9.844], [-2.406, 7.537, 9.844], [-15.884, 3.752, 9.844], [-9.691, 2.49, 9.844], [-11.148, 12.585, 9.844], [-8.598, 8.799, 9.844], [-6.048, 5.014, 9.844], [-17.341, 13.847, 9.844], [-14.791, 10.061, 9.844], [-12.241, 6.276, 9.844], [-14.725, 9.963, 7.004], [-12.175, 6.178, 7.004], [-9.625, 2.392, 7.004], [-11.082, 12.487, 7.004], [-4.89, 11.225, 7.004], [-2.34, 7.44, 7.004], [-15.818, 3.654, 7.004], [-17.275, 13.749, 7.004], [-8.532, 8.702, 7.004], [-5.983, 4.916, 7.004], [-3.433, 1.13, 7.004], [-0.514, 0.763, 7.0], [-18.0, 10.858, 7.0], [-15.45, 7.073, 7.0], [-12.9, 3.287, 7.0], [-6.707, 2.025, 7.0], [-8.164, 12.12, 7.0], [-5.614, 8.335, 7.0], [-3.064, 4.549, 7.0], [-14.357, 13.382, 7.0], [-11.807, 9.597, 7.0], [-9.257, 5.811, 7.0]]}, "structure_after_dft": {"cell_A": [[-4.007, 13.881, 0.0], [-16.029, 0.0, 0.0], [0.0, 0.0, 31.932]], "symbols": ["In", "In", "Se", "Se", "In", "In", "Se", "Se", "In", "In", "Se", "Se", "In", "In", "Se", "Se", "In", "In", "Se", "Se", "In", "In", "Se", "Se", "In", "In", "Se", "Se", "In", "In", "Se", "Se", "In", "In", "Se", "Se", "In", "In", "Se", "Se", "In", "In", "Se", "Se", "In", "In", "Se", "Se", "In", "In", "Se", "Se", "In", "In", "Se", "Se", "In", "In", "Se", "Se", "In", "In", "Se", "Se", "Sb", "Sb", "Sb", "Sb", "Sb", "Sb", "Sb", "Sb", "Sb", "Sb", "Sb", "Sb", "Sb", "Sb", "Sb", "Sb", "Sb", "Sb", "Sb", "Sb", "Sb", "Sb", "Sb", "Sb", "Sb", "Sb", "Sb", "Sb", "Sb", "Sb", "Sb", "Sb", "Sb", "Sb", "Sb", "Sb", "Sb", "Sb", "Sb", "Sb", "Sb", "Sb", "Sb", "Sb", "Sb", "Sb", "Sb", "Sb", "Sb", "Sb", "Sb", "Sb", "Sb", "Sb", "Sb", "Sb", "Sb", "Sb", "Sb", "Sb", "Sb", "Sb", "Sb", "Sb", "Sb", "Sb", "Sb", "Sb", "Sb", "Sb", "Sb", "Sb", "Sb", "Sb", "Sb", "Sb", "Sb", "Sb", "Sb", "Sb", "Sb", "Sb", "Sb", "Sb", "Sb", "Sb", "Sb", "Sb"], "positions_A": [[-17.775, 10.118, 23.635], [-17.776, 10.122, 20.842], [-17.806, 12.42, 24.933], [-17.762, 12.442, 19.566], [-19.782, 13.588, 23.62], [-19.781, 13.596, 20.829], [-19.803, 15.895, 24.905], [-19.761, 15.916, 19.553], [-21.786, 17.06, 23.606], [-21.78, 17.072, 20.815], [-21.8, 19.368, 24.887], [-21.765, 19.39, 19.535], [-23.789, 20.532, 23.598], [-23.78, 20.544, 20.807], [-23.798, 22.838, 24.884], [-23.778, 22.862, 19.525], [-13.786, 10.11, 23.728], [-13.791, 10.094, 20.949], [-13.767, 12.443, 24.968], [-13.767, 12.403, 19.669], [-15.784, 13.584, 23.699], [-15.784, 13.574, 20.916], [-15.788, 15.902, 24.969], [-15.756, 15.882, 19.635], [-17.778, 17.059, 23.672], [-17.776, 17.056, 20.882], [-17.808, 19.361, 24.972], [-17.757, 19.366, 19.6], [-19.777, 20.531, 23.651], [-19.776, 20.531, 20.857], [-19.816, 22.828, 24.96], [-19.764, 22.847, 19.579], [-9.765, 10.128, 23.667], [-9.764, 10.132, 20.878], [-9.748, 12.441, 24.938], [-9.788, 12.435, 19.568], [-11.764, 13.599, 23.686], [-11.758, 13.599, 20.9], [-11.75, 15.911, 24.962], [-11.803, 15.904, 19.593], [-13.774, 17.062, 23.715], [-13.771, 17.053, 20.932], [-13.754, 19.383, 24.977], [-13.81, 19.363, 19.639], [-15.787, 20.524, 23.736], [-15.791, 20.507, 20.957], [-15.76, 22.856, 24.976], [-15.796, 22.819, 19.673], [-5.758, 10.12, 23.606], [-5.752, 10.127, 20.814], [-5.759, 12.429, 24.887], [-5.758, 12.446, 19.534], [-7.765, 13.588, 23.621], [-7.766, 13.589, 20.83], [-7.756, 15.904, 24.888], [-7.773, 15.909, 19.552], [-9.773, 17.058, 23.636], [-9.779, 17.058, 20.846], [-9.752, 19.379, 24.894], [-9.783, 19.375, 19.564], [-11.776, 20.533, 23.651], [-11.782, 20.535, 20.862], [-11.752, 22.852, 24.912], [-11.788, 22.844, 19.565], [-7.76, 11.484, 16.233], [-5.218, 7.698, 16.231], [-2.668, 3.911, 16.227], [-0.114, 0.128, 16.229], [-13.963, 12.774, 16.199], [-11.4, 8.98, 16.198], [-8.839, 5.183, 16.21], [-6.291, 1.39, 16.226], [-17.599, 10.232, 16.232], [-15.054, 6.457, 16.227], [-12.51, 2.678, 16.212], [-9.6, 2.378, 16.009], [-11.054, 12.467, 16.004], [-8.496, 8.675, 15.997], [-5.941, 4.884, 15.996], [-15.791, 3.645, 16.006], [-17.248, 13.741, 16.005], [-14.697, 9.954, 16.007], [-12.149, 6.167, 16.01], [-3.394, 1.099, 16.0], [-4.858, 11.201, 16.006], [-2.312, 7.425, 16.008], [-4.666, 10.893, 13.148], [-2.116, 7.107, 13.148], [-15.594, 3.321, 13.148], [-17.051, 13.416, 13.148], [-10.858, 12.155, 13.148], [-8.308, 8.369, 13.148], [-5.758, 4.583, 13.148], [-3.208, 0.797, 13.148], [-14.501, 9.631, 13.148], [-11.951, 5.845, 13.148], [-9.401, 2.059, 13.148], [-6.483, 1.692, 13.336], [-7.94, 11.788, 13.336], [-5.39, 8.002, 13.336], [-2.84, 4.216, 13.336], [-12.676, 2.954, 13.336], [-14.133, 13.05, 13.336], [-11.583, 9.264, 13.336], [-9.033, 5.478, 13.336], [-0.29, 0.43, 13.336], [-17.776, 10.526, 13.336], [-15.226, 6.74, 13.336], [-17.71, 10.428, 9.967], [-15.16, 6.642, 9.967], [-12.61, 2.856, 9.967], [-14.067, 12.952, 9.967], [-7.874, 11.69, 9.967], [-5.324, 7.904, 9.967], [-2.774, 4.118, 9.967], [-0.224, 0.333, 9.967], [-11.517, 9.166, 9.967], [-8.967, 5.38, 9.967], [-6.417, 1.595, 9.967], [-3.498, 1.228, 9.748], [-4.956, 11.323, 9.748], [-2.406, 7.537, 9.748], [-15.884, 3.752, 9.748], [-9.691, 2.49, 9.748], [-11.148, 12.585, 9.748], [-8.598, 8.799, 9.748], [-6.048, 5.014, 9.748], [-17.341, 13.847, 9.748], [-14.791, 10.061, 9.748], [-12.241, 6.276, 9.748], [-14.725, 9.963, 6.875], [-12.175, 6.178, 6.875], [-9.625, 2.392, 6.875], [-11.082, 12.487, 6.875], [-4.89, 11.225, 6.875], [-2.34, 7.44, 6.875], [-15.818, 3.654, 6.875], [-17.275, 13.749, 6.875], [-8.532, 8.702, 6.875], [-5.983, 4.916, 6.875], [-3.433, 1.13, 6.875], [-0.514, 0.763, 7.11], [-18.0, 10.858, 7.11], [-15.45, 7.073, 7.11], [-12.9, 3.287, 7.11], [-6.707, 2.025, 7.11], [-8.164, 12.12, 7.11], [-5.614, 8.335, 7.11], [-3.064, 4.549, 7.11], [-14.357, 13.382, 7.11], [-11.807, 9.597, 7.11], [-9.257, 5.811, 7.11]]}}, {"contact_thickness": "10 planes", "contact_strains": [0.0264, 0.005], "area_A2": 222.49, "weight": 0.5, "values": {"electron_barrier_eV": 0.344, "hole_barrier_eV": 2.068, "work_function_of_slab_underside_eV": 4.344, "vacuum_level_change_on_adding_sheet_eV": 0.076, "rigid_work_of_separation_J_per_m2": 0.282, "spacing_between_outer_planes_A": 3.459}, "largest_force_eV_per_A": 0.013, "structure_from_learned_potential": {"cell_A": [[-4.007, 13.881, 0.0], [-16.029, 0.0, 0.0], [0.0, 0.0, 34.94]], "symbols": ["In", "In", "Se", "Se", "In", "In", "Se", "Se", "In", "In", "Se", "Se", "In", "In", "Se", "Se", "In", "In", "Se", "Se", "In", "In", "Se", "Se", "In", "In", "Se", "Se", "In", "In", "Se", "Se", "In", "In", "Se", "Se", "In", "In", "Se", "Se", "In", "In", "Se", "Se", "In", "In", "Se", "Se", "In", "In", "Se", "Se", "In", "In", "Se", "Se", "In", "In", "Se", "Se", "In", "In", "Se", "Se", "Sb", "Sb", "Sb", "Sb", "Sb", "Sb", "Sb", "Sb", "Sb", "Sb", "Sb", "Sb", "Sb", "Sb", "Sb", "Sb", "Sb", "Sb", "Sb", "Sb", "Sb", "Sb", "Sb", "Sb", "Sb", "Sb", "Sb", "Sb", "Sb", "Sb", "Sb", "Sb", "Sb", "Sb", "Sb", "Sb", "Sb", "Sb", "Sb", "Sb", "Sb", "Sb", "Sb", "Sb", "Sb", "Sb", "Sb", "Sb", "Sb", "Sb", "Sb", "Sb", "Sb", "Sb", "Sb", "Sb", "Sb", "Sb", "Sb", "Sb", "Sb", "Sb", "Sb", "Sb", "Sb", "Sb", "Sb", "Sb", "Sb", "Sb", "Sb", "Sb", "Sb", "Sb", "Sb", "Sb", "Sb", "Sb", "Sb", "Sb", "Sb", "Sb", "Sb", "Sb", "Sb", "Sb", "Sb", "Sb", "Sb", "Sb", "Sb", "Sb", "Sb", "Sb", "Sb", "Sb", "Sb", "Sb", "Sb", "Sb", "Sb", "Sb", "Sb", "Sb", "Sb", "Sb", "Sb", "Sb", "Sb", "Sb"], "positions_A": [[-17.774, 10.13, 26.641], [-17.774, 10.121, 23.833], [-17.776, 12.44, 27.933], [-17.778, 12.437, 22.532], [-19.775, 13.601, 26.645], [-19.775, 13.599, 23.84], [-19.779, 15.913, 27.932], [-19.771, 15.906, 22.526], [-21.776, 17.072, 26.639], [-21.766, 17.075, 23.833], [-21.781, 19.383, 27.927], [-21.773, 19.38, 22.517], [-23.778, 20.543, 26.635], [-23.765, 20.549, 23.829], [-23.784, 22.854, 27.925], [-23.779, 22.856, 22.515], [-13.77, 10.126, 26.658], [-13.781, 10.108, 23.857], [-13.764, 12.446, 27.926], [-13.766, 12.433, 22.571], [-15.775, 13.599, 26.652], [-15.788, 13.588, 23.851], [-15.772, 15.914, 27.931], [-15.769, 15.905, 22.554], [-17.777, 17.07, 26.649], [-17.783, 17.06, 23.845], [-17.779, 19.383, 27.935], [-17.771, 19.371, 22.54], [-19.779, 20.54, 26.644], [-19.78, 20.528, 23.837], [-19.783, 22.851, 27.934], [-19.777, 22.842, 22.532], [-9.758, 10.137, 26.646], [-9.752, 10.137, 23.844], [-9.759, 12.448, 27.932], [-9.758, 12.445, 22.528], [-11.759, 13.608, 26.646], [-11.748, 13.606, 23.842], [-11.763, 15.915, 27.94], [-11.764, 15.916, 22.527], [-13.765, 17.072, 26.654], [-13.758, 17.06, 23.85], [-13.765, 19.385, 27.939], [-13.767, 19.378, 22.547], [-15.771, 20.538, 26.658], [-15.774, 20.521, 23.855], [-15.765, 22.856, 27.932], [-15.77, 22.844, 22.563], [-5.747, 10.132, 26.636], [-5.736, 10.133, 23.83], [-5.751, 12.442, 27.927], [-5.749, 12.449, 22.531], [-7.754, 13.601, 26.645], [-7.753, 13.59, 23.841], [-7.751, 15.915, 27.926], [-7.756, 15.912, 22.552], [-9.761, 17.069, 26.651], [-9.767, 17.056, 23.85], [-9.754, 19.387, 27.924], [-9.761, 19.378, 22.566], [-11.764, 20.543, 26.653], [-11.769, 20.536, 23.854], [-11.759, 22.861, 27.925], [-11.76, 22.849, 22.551], [-7.746, 11.487, 19.2], [-5.202, 7.705, 19.195], [-2.65, 3.915, 19.192], [-0.095, 0.13, 19.194], [-13.945, 12.761, 19.179], [-11.392, 8.976, 19.176], [-8.836, 5.189, 19.183], [-6.284, 1.393, 19.193], [-17.582, 10.233, 19.193], [-15.042, 6.452, 19.19], [-12.498, 2.668, 19.185], [-9.593, 2.372, 19.169], [-11.042, 12.455, 19.167], [-8.488, 8.665, 19.164], [-5.935, 4.88, 19.161], [-15.776, 3.631, 19.17], [-17.231, 13.724, 19.166], [-14.679, 9.934, 19.166], [-12.136, 6.152, 19.168], [-3.385, 1.094, 19.162], [-4.845, 11.194, 19.166], [-2.296, 7.417, 19.168], [-4.666, 10.893, 16.247], [-2.116, 7.107, 16.247], [-15.594, 3.321, 16.247], [-17.051, 13.416, 16.247], [-10.858, 12.155, 16.247], [-8.308, 8.369, 16.247], [-5.758, 4.583, 16.247], [-3.208, 0.797, 16.247], [-14.501, 9.631, 16.247], [-11.951, 5.845, 16.247], [-9.401, 2.059, 16.247], [-6.483, 1.692, 16.247], [-7.94, 11.788, 16.247], [-5.39, 8.002, 16.247], [-2.84, 4.216, 16.247], [-12.676, 2.954, 16.247], [-14.133, 13.05, 16.247], [-11.583, 9.264, 16.247], [-9.033, 5.478, 16.247], [-0.29, 0.43, 16.247], [-17.776, 10.526, 16.247], [-15.226, 6.74, 16.247], [-17.71, 10.428, 13.12], [-15.16, 6.642, 13.12], [-12.61, 2.856, 13.12], [-14.067, 12.952, 13.12], [-7.874, 11.69, 13.12], [-5.324, 7.904, 13.12], [-2.774, 4.118, 13.12], [-0.224, 0.333, 13.12], [-11.517, 9.166, 13.12], [-8.967, 5.38, 13.12], [-6.417, 1.595, 13.12], [-3.498, 1.228, 13.081], [-4.956, 11.323, 13.081], [-2.406, 7.537, 13.081], [-15.884, 3.752, 13.081], [-9.691, 2.49, 13.081], [-11.148, 12.585, 13.081], [-8.598, 8.799, 13.081], [-6.048, 5.014, 13.081], [-17.341, 13.847, 13.081], [-14.791, 10.061, 13.081], [-12.241, 6.276, 13.081], [-14.725, 9.963, 9.937], [-12.175, 6.178, 9.937], [-9.625, 2.392, 9.937], [-11.082, 12.487, 9.937], [-4.89, 11.225, 9.937], [-2.34, 7.44, 9.937], [-15.818, 3.654, 9.937], [-17.275, 13.749, 9.937], [-8.532, 8.702, 9.937], [-5.983, 4.916, 9.937], [-3.433, 1.13, 9.937], [-0.514, 0.763, 9.929], [-18.0, 10.858, 9.929], [-15.45, 7.073, 9.929], [-12.9, 3.287, 9.929], [-6.707, 2.025, 9.929], [-8.164, 12.12, 9.929], [-5.614, 8.335, 9.929], [-3.064, 4.549, 9.929], [-14.357, 13.382, 9.929], [-11.807, 9.597, 9.929], [-9.257, 5.811, 9.929], [-11.741, 9.499, 7.018], [-9.191, 5.713, 7.018], [-6.641, 1.927, 7.018], [-8.098, 12.023, 7.018], [-17.934, 10.761, 7.018], [-15.384, 6.975, 7.018], [-12.834, 3.189, 7.018], [-14.291, 13.285, 7.018], [-5.548, 8.237, 7.018], [-2.998, 4.451, 7.018], [-0.448, 0.665, 7.018], [-13.558, 0.299, 7.0], [-15.015, 10.394, 7.0], [-12.465, 6.608, 7.0], [-9.915, 2.822, 7.0], [-3.722, 1.56, 7.0], [-5.18, 11.656, 7.0], [-2.63, 7.87, 7.0], [-16.108, 4.084, 7.0], [-11.372, 12.918, 7.0], [-8.822, 9.132, 7.0], [-6.272, 5.346, 7.0]]}, "structure_after_dft": {"cell_A": [[-4.007, 13.881, 0.0], [-16.029, 0.0, 0.0], [0.0, 0.0, 34.94]], "symbols": ["In", "In", "Se", "Se", "In", "In", "Se", "Se", "In", "In", "Se", "Se", "In", "In", "Se", "Se", "In", "In", "Se", "Se", "In", "In", "Se", "Se", "In", "In", "Se", "Se", "In", "In", "Se", "Se", "In", "In", "Se", "Se", "In", "In", "Se", "Se", "In", "In", "Se", "Se", "In", "In", "Se", "Se", "In", "In", "Se", "Se", "In", "In", "Se", "Se", "In", "In", "Se", "Se", "In", "In", "Se", "Se", "Sb", "Sb", "Sb", "Sb", "Sb", "Sb", "Sb", "Sb", "Sb", "Sb", "Sb", "Sb", "Sb", "Sb", "Sb", "Sb", "Sb", "Sb", "Sb", "Sb", "Sb", "Sb", "Sb", "Sb", "Sb", "Sb", "Sb", "Sb", "Sb", "Sb", "Sb", "Sb", "Sb", "Sb", "Sb", "Sb", "Sb", "Sb", "Sb", "Sb", "Sb", "Sb", "Sb", "Sb", "Sb", "Sb", "Sb", "Sb", "Sb", "Sb", "Sb", "Sb", "Sb", "Sb", "Sb", "Sb", "Sb", "Sb", "Sb", "Sb", "Sb", "Sb", "Sb", "Sb", "Sb", "Sb", "Sb", "Sb", "Sb", "Sb", "Sb", "Sb", "Sb", "Sb", "Sb", "Sb", "Sb", "Sb", "Sb", "Sb", "Sb", "Sb", "Sb", "Sb", "Sb", "Sb", "Sb", "Sb", "Sb", "Sb", "Sb", "Sb", "Sb", "Sb", "Sb", "Sb", "Sb", "Sb", "Sb", "Sb", "Sb", "Sb", "Sb", "Sb", "Sb", "Sb", "Sb", "Sb", "Sb", "Sb"], "positions_A": [[-17.775, 10.115, 26.679], [-17.777, 10.118, 23.891], [-17.787, 12.425, 27.962], [-17.772, 12.43, 22.61], [-19.78, 13.588, 26.673], [-19.777, 13.595, 23.885], [-19.789, 15.9, 27.95], [-19.769, 15.904, 22.598], [-21.781, 17.064, 26.662], [-21.771, 17.075, 23.875], [-21.791, 19.373, 27.944], [-21.771, 19.382, 22.582], [-23.782, 20.54, 26.658], [-23.768, 20.55, 23.87], [-23.792, 22.845, 27.946], [-23.78, 22.86, 22.58], [-13.779, 10.114, 26.717], [-13.783, 10.103, 23.937], [-13.764, 12.44, 27.97], [-13.765, 12.419, 22.661], [-15.778, 13.585, 26.703], [-15.782, 13.579, 23.921], [-15.776, 15.902, 27.973], [-15.764, 15.892, 22.644], [-17.777, 17.056, 26.692], [-17.779, 17.055, 23.906], [-17.789, 19.365, 27.979], [-17.768, 19.367, 22.626], [-19.778, 20.526, 26.684], [-19.78, 20.527, 23.896], [-19.794, 22.833, 27.975], [-19.776, 22.84, 22.616], [-9.764, 10.132, 26.69], [-9.759, 10.137, 23.905], [-9.759, 12.445, 27.964], [-9.761, 12.444, 22.608], [-11.763, 13.603, 26.692], [-11.753, 13.604, 23.906], [-11.764, 15.911, 27.977], [-11.775, 15.913, 22.612], [-13.771, 17.067, 26.708], [-13.764, 17.06, 23.923], [-13.766, 19.38, 27.984], [-13.784, 19.376, 22.639], [-15.781, 20.53, 26.722], [-15.781, 20.517, 23.941], [-15.766, 22.853, 27.979], [-15.78, 22.835, 22.662], [-5.75, 10.131, 26.666], [-5.739, 10.136, 23.879], [-5.756, 12.438, 27.95], [-5.756, 12.451, 22.595], [-7.759, 13.598, 26.678], [-7.755, 13.597, 23.892], [-7.756, 15.914, 27.945], [-7.765, 15.919, 22.618], [-9.771, 17.066, 26.685], [-9.773, 17.065, 23.902], [-9.755, 19.388, 27.942], [-9.769, 19.386, 22.63], [-11.775, 20.539, 26.69], [-11.776, 20.541, 23.907], [-11.759, 22.859, 27.95], [-11.765, 22.855, 22.623], [-7.742, 11.466, 19.173], [-5.198, 7.679, 19.171], [-2.648, 3.895, 19.168], [-0.096, 0.113, 19.17], [-13.947, 12.759, 19.138], [-11.387, 8.963, 19.138], [-8.827, 5.166, 19.151], [-6.277, 1.373, 19.167], [-17.582, 10.219, 19.172], [-15.036, 6.445, 19.164], [-12.491, 2.666, 19.15], [-9.604, 2.372, 19.118], [-11.063, 12.461, 19.112], [-8.506, 8.666, 19.102], [-5.946, 4.873, 19.099], [-15.793, 3.645, 19.117], [-17.249, 13.743, 19.114], [-14.698, 9.954, 19.114], [-12.15, 6.164, 19.118], [-3.394, 1.088, 19.105], [-4.856, 11.192, 19.114], [-2.312, 7.42, 19.119], [-4.666, 10.893, 16.211], [-2.116, 7.107, 16.211], [-15.594, 3.321, 16.211], [-17.051, 13.416, 16.211], [-10.858, 12.155, 16.211], [-8.308, 8.369, 16.211], [-5.758, 4.583, 16.211], [-3.208, 0.797, 16.211], [-14.501, 9.631, 16.211], [-11.951, 5.845, 16.211], [-9.401, 2.059, 16.211], [-6.483, 1.692, 16.228], [-7.94, 11.788, 16.228], [-5.39, 8.002, 16.228], [-2.84, 4.216, 16.228], [-12.676, 2.954, 16.228], [-14.133, 13.05, 16.228], [-11.583, 9.264, 16.228], [-9.033, 5.478, 16.228], [-0.29, 0.43, 16.228], [-17.776, 10.526, 16.228], [-15.226, 6.74, 16.228], [-17.71, 10.428, 13.089], [-15.16, 6.642, 13.089], [-12.61, 2.856, 13.089], [-14.067, 12.952, 13.089], [-7.874, 11.69, 13.089], [-5.324, 7.904, 13.089], [-2.774, 4.118, 13.089], [-0.224, 0.333, 13.089], [-11.517, 9.166, 13.089], [-8.967, 5.38, 13.089], [-6.417, 1.595, 13.089], [-3.498, 1.228, 13.021], [-4.956, 11.323, 13.021], [-2.406, 7.537, 13.021], [-15.884, 3.752, 13.021], [-9.691, 2.49, 13.021], [-11.148, 12.585, 13.021], [-8.598, 8.799, 13.021], [-6.048, 5.014, 13.021], [-17.341, 13.847, 13.021], [-14.791, 10.061, 13.021], [-12.241, 6.276, 13.021], [-14.725, 9.963, 9.898], [-12.175, 6.178, 9.898], [-9.625, 2.392, 9.898], [-11.082, 12.487, 9.898], [-4.89, 11.225, 9.898], [-2.34, 7.44, 9.898], [-15.818, 3.654, 9.898], [-17.275, 13.749, 9.898], [-8.532, 8.702, 9.898], [-5.983, 4.916, 9.898], [-3.433, 1.13, 9.898], [-0.514, 0.763, 9.908], [-18.0, 10.858, 9.908], [-15.45, 7.073, 9.908], [-12.9, 3.287, 9.908], [-6.707, 2.025, 9.908], [-8.164, 12.12, 9.908], [-5.614, 8.335, 9.908], [-3.064, 4.549, 9.908], [-14.357, 13.382, 9.908], [-11.807, 9.597, 9.908], [-9.257, 5.811, 9.908], [-11.741, 9.499, 7.006], [-9.191, 5.713, 7.006], [-6.641, 1.927, 7.006], [-8.098, 12.023, 7.006], [-17.934, 10.761, 7.006], [-15.384, 6.975, 7.006], [-12.834, 3.189, 7.006], [-14.291, 13.285, 7.006], [-5.548, 8.237, 7.006], [-2.998, 4.451, 7.006], [-0.448, 0.665, 7.006], [-13.558, 0.299, 6.964], [-15.015, 10.394, 6.964], [-12.465, 6.608, 6.964], [-9.915, 2.822, 6.964], [-3.722, 1.56, 6.964], [-5.18, 11.656, 6.964], [-2.63, 7.87, 6.964], [-16.108, 4.084, 6.964], [-11.372, 12.918, 6.964], [-8.822, 9.132, 6.964], [-6.272, 5.346, 6.964]]}}], "run_times": ["starting structure from the learned potential PET-MAD, 2 runs (152 to 174 atoms): 45 s each on 16 vCPUs (AMD EPYC).", "r²SCAN+rVV10 relaxation in our DFT code, 2 runs (152 to 174 atoms): 2,378 to 5,942 s each on 60 vCPUs (AMD EPYC, Intel Xeon).", "r²SCAN+rVV10 single point in our DFT code, 2 runs (152 to 174 atoms): 372 to 503 s each on 60 vCPUs (AMD EPYC, Intel Xeon).", "r²SCAN+rVV10 single points on the whole and its two parts in our DFT code, 2 runs (152 to 174 atoms): 832 to 878 s each on 60 vCPUs (Intel Xeon)."]}